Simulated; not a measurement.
{"formula": "Np2ONS", "space_group": "P3m1", "property": "electric field gradients and quadrupole couplings", "method": {"name": "r²SCAN", "program": "dft", "known_error": "In our tests on 74 crystals, none a known magnet or with a U, 83 quadrupole couplings lay typically 10% from the measured ones, but small ones can be far off, and in four salts with nearly degenerate d orbitals Fe's Mössbauer splittings were mostly 1.6 to 3 times too large."}, "notes": ["The gradients are for atoms at rest. Vzz is the tensor's principal value of largest size. A coupling is the size of eQVzz/h, for the isotope's tabulated quadrupole moment Q (Stone, IAEA, INDC(NDS)-0833, 2021). A site's number counts its element's sites in the structure's order.", "Spin–orbit coupling is left out, which can move the gradients at and beside Np. In our tests it moved some heavy elements' by next to nothing, and Bi's in Bi₂Se₃ by over half.", "The gradients are those of the magnetic state, whose order, uneven filling of the orbitals or slight distortion can give a site a gradient or an asymmetry that the structure's symmetry forbids. Where it makes a site's atoms differ, the largest is given. An NQR line leaves out the hyperfine field of that order, which would split it.", "The remaining notes are on the crystal's structure and ground state.", "A partly filled 5f shell has several states in r²SCAN, and a calculation can end in one that is up to 0.1 eV per atom above the lowest, with another gap and another ranking of the magnetic orders.", "The ground state's moments on neptunium are the spins alone, without the orbital moments that spin–orbit coupling brings. The real moments on neptunium, and their order, may be quite different, or they may vanish.", "r²SCAN puts the filled 5f levels of neptunium too high and the empty ones too low, so the real gap may be much wider than r²SCAN's.", "The ground state's two gaps alone don't show whether spin–orbit coupling has inverted the bands.", "With spin–orbit coupling a gap in r²SCAN is usually too narrow, unless the bands are inverted, so it needn't be nearer the real one than the gap without.", "r²SCAN can choose the wrong magnetic order, or give one to a crystal that really has none."], "values": {"sites": {"Np1": {"Vzz_1e21_V_per_m2": null}, "Np2": {"Vzz_1e21_V_per_m2": null}, "O": {"Vzz_1e21_V_per_m2": 0.21, "asymmetry": 0.0, "isotope": "17O", "quadrupole_coupling_size_MHz": 0.132, "highest_NQR_line_MHz": 0.039}, "N": {"Vzz_1e21_V_per_m2": -0.51, "asymmetry": 0.0, "Vzz_axis": "along c (towards a neighbouring Np)", "isotope": "14N", "quadrupole_coupling_size_MHz": 0.25, "highest_NQR_line_MHz": 0.188}, "S": {"Vzz_1e21_V_per_m2": 1.25, "asymmetry": 0.0, "isotope": "33S", "quadrupole_coupling_size_MHz": 2.1, "highest_NQR_line_MHz": 1.05}}}, "structure": {"cell": {"a": 3.894, "c": 6.658}, "sites": [["Np", "1a", 0, 0, 0], ["Np", "1b", "1/3", "2/3", 0.4307], ["O", "1a", 0, 0, 0.343], ["N", "1b", "1/3", "2/3", 0.0849], ["S", "1c", "2/3", "1/3", 0.7095]], "relaxed_in": "r²SCAN", "starting_structure": "a guess, made by putting other elements into another crystal's structure, and relaxing or resizing it with learned potentials"}, "ground_state": {"method": "r²SCAN", "program": "dft", "energy_above_hull_meV_per_atom": 0, "magnetic_order": "ferromagnetic"}, "notes_on_the_results": {"notes": ["In 10²¹ V/m², Vzz comes out as +13.0 (asymmetry 0.00) at Np1 and +6.41 (asymmetry 0.00) at Np2. That isn't given as a value, since the f shell may be partly filled, and this calculation can't be relied on for which of its orbitals are filled.", "By Löwdin's projections, N's p orbital along the axis of Vzz holds 1.34 electrons, and the two across it 1.33 each on average. These counts move charge from anions to cations, so they compare only between sites with like neighbours, and to about 0.03 electron. In our tests an imbalance of under 0.2 electron followed the gradient poorly."]}, "run_times": {"this_property": ["r²SCAN single point with electric field gradients (5 atoms, 576 k-points, spin-polarised): 1.9 min on 4 vCPUs (Intel Xeon).", "r²SCAN single point (5 atoms, 576 k-points, spin-polarised): 84 s on 4 vCPUs (Intel Xeon).", "Together these used 13 vCPU-minutes."]}}